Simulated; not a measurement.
{"formula": "Ba2PdSn", "space_group": "R3m", "property": "orbital make-up of the electronic states", "method": {"name": "r²SCAN+rVV10, with Löwdin's projections of the states", "program": "our DFT code", "known_error": "In our tests on 61 crystals, our DFT code and VASP agreed within 0.05 eV on a centre and 1 point on a share nine times in ten, but another choice of orbitals often changes a share by 10 to 60% of itself, and typically moves a centre by 0.1 eV, or by 0.3 for an early metal's d and 0.7 for a metal's p."}, "notes": ["Our DFT code projects the states on free atoms' orbitals, made orthogonal by Löwdin's method, and our own script averages over energy, so counts and shares are approximate.", "The values leave out spin–orbit coupling."], "caution": "Some of these results are doubtful; see the notes after them.", "values": {"filled_shells": null, "shares_at_the_fermi_level_percent": null}, "structure": {"cell": {"a": 4.73, "c": 26.259}, "sites": [["Ba", "3a", 0, 0, 0], ["Ba", "3a", 0, 0, 0.1623], ["Pd", "3a", 0, 0, 0.4142], ["Sn", "3a", 0, 0, 0.7481]], "relaxed_in": "r²SCAN+rVV10", "starting_structure": "a calculated one from the Alexandria database"}, "ground_state": {"method": "r²SCAN+rVV10", "program": "our DFT code", "energy_above_hull_meV_per_atom": 126, "magnetic_order": "ferromagnetic", "kind_of_order_is_decided_in_this_method": false}, "notes_on_the_results": {"notes": ["A run for this analysis departs from the ground state's: a moment differs by 0.36 μB. So one of the two isn't converged, or they are in different states. For that reason its figures, which follow, don't count as the crystal's values. Filled states per atom, of the shells that this analysis covers, with their centre, and in brackets their mean energies around the 10% and the 90% mark: Ba 5p, 6.0 electrons at −14.23 eV (−14.40 to −14.11); Pd 4d, 9.5 electrons at −2.85 eV (−3.59 to −1.93); Sn 5s, 1.7 electrons at −7.12 eV (−7.78 to −3.03); Sn 5p, 3.7 electrons at −1.79 eV (−4.38 to −0.34). Energies are from the Fermi level, and states are counted down to −12 eV, or −17 for Ba 5p, Sn 5s and Sn 5p. A shell may have gaps between its marks, and a little weight in a distant band can pull either one far out.", "A run for this analysis departs from the ground state's: a moment differs by 0.36 μB. So one of the two isn't converged, or they are in different states. For that reason its figures, which follow, don't count as the crystal's values. States at the Fermi level, per eV and per atom of each element: Ba 5d 0.512, Pd 4d 0.149, Sn 5s 0.023 and Sn 5p 0.561. So the states there are 46% Ba 5d, 7% Pd 4d, 1% Sn 5s, 25% Sn 5p and 21% in other orbitals. The d shell of Ba is wide enough to take in part of its neighbours' states, so its share can be too high. All the states, of both spins, per eV and atom: 0.554 at the Fermi level. Below it they average 0.417 over 0.3 eV and 0.693 over 1.5 eV, and above it 0.808 and 0.993. Within 1.5 eV of the Fermi level, and averaged over about 0.1 eV, that density is highest (1.79) at +1.05 eV, and stays above half of that from +0.78 to +1.28 eV. It is lowest (0.34) at −1.30 eV.", "The remaining notes are on the crystal's structure and ground state.", "The magnetic order is undecided, since no order with opposed spins was tried. DFT often gives a metal weak moments that the real one lacks, so this one's may not be real."]}, "run_times": {"this_property": ["Our DFT code, r²SCAN+rVV10 single point with density of states, 4 runs (4 atoms, 16×16×16 k-mesh for the density of states, spin-polarised): from 74 s (9×9×9 k-mesh) to 4.0 min (13×13×13 k-mesh) on 16 vCPUs (AMD EPYC), summing to 10 min.", "Of these, the runs added for the analysis of the shells (methods run: r²SCAN+rVV10) used 84 vCPU-minutes.", "Of these, the runs added for the analysis of the Fermi level (methods run: r²SCAN+rVV10) used 80 vCPU-minutes.", "A calculation may also rest on runs that weren't added for it."]}}